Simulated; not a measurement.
{"formula": "BaSrIn2Ge2", "space_group": "P-3m1", "property": "orbital make-up of the electronic states", "method": {"name": "r²SCAN, with Löwdin's projections of the states", "program": "our DFT code", "known_error": "In our tests on 61 crystals, our DFT code and VASP agreed within 0.05 eV on a centre and 1 point on a share nine times in ten, but another choice of orbitals often changes a share by 10 to 60% of itself, and typically moves a centre by 0.1 eV, or by 0.3 for an early metal's d and 0.7 for a metal's p."}, "notes": ["Our DFT code projects the states on free atoms' orbitals, made orthogonal by Löwdin's method, and our own script averages over energy, so counts and shares are approximate.", "A shell's centre is the mean energy of the middle 80% of its filled states, over all its element's atoms, and its marks are the means around their 10% and 90% points. Its count includes its share of the bonds, so a formally empty shell has one too.", "Energies are from the Fermi level, and states are counted down to −17 eV. A shell may have gaps between its marks, so its centre is a mean and needn't be a level. Weight in a distant band can pull a mark far out, and the centre too.", "Densities of states are of both spins, and are converged to about 5%, except beside narrow peaks and in dips. Those at the Fermi level are averaged over about 0.1 eV, so beside a steep edge they take in its tail.", "The rest of the states lies in shells that aren't named, such as most elements' outer s, or in no orbital, as between the atoms. Most metals' empty p shells aren't projected on, so their neighbours' counts and shares take in part of that weight.", "The empty d shells of Ba and Sr are projected on for the shares, and not for the counts.", "The d shells of Ba and Sr are wide enough to take in part of the neighbours' states, so their weight at the Fermi level can be too high.", "These states are calculated without spin–orbit coupling, which would split Ba 5p and In 5p."], "values": {"filled_shells": {"Ba 5p": {"electrons_per_atom": 5.9, "centre_eV": -14.04, "lower_mark_eV": -14.2, "upper_mark_eV": -13.8}, "In 5s": {"electrons_per_atom": 1.2, "centre_eV": -5.92, "lower_mark_eV": -9.5, "upper_mark_eV": -2.7}, "In 5p": {"electrons_per_atom": 2.4, "centre_eV": -2.87, "lower_mark_eV": -9.1, "upper_mark_eV": -0.5}, "Ge 4s": {"electrons_per_atom": 1.4, "centre_eV": -8.61, "lower_mark_eV": -9.8, "upper_mark_eV": -4.3}, "Ge 4p": {"electrons_per_atom": 3.3, "centre_eV": -2.51, "lower_mark_eV": -5.7, "upper_mark_eV": -1.0}}, "states_at_the_fermi_level_per_eV_per_atom": 0.39, "mean_states_per_eV_per_atom_in_ranges_from_the_fermi_level": {"−1.5 to 0 eV": 0.37, "−0.3 to 0 eV": 0.36, "0 to 0.3 eV": 0.45, "0 to 1.5 eV": 0.38}, "shares_at_the_fermi_level_percent": {"Ba 5d": 26, "In 5p": 25, "Ge 4p": 22, "Sr 4d": 16, "In 5s": 4, "Ge 4s": 1, "the rest": 6}, "states_at_the_fermi_level_per_eV_per_atom_of_its_element": {"Ba 5d": 0.6, "Sr 4d": 0.37, "In 5s": 0.047, "In 5p": 0.29, "Ge 4s": 0.013, "Ge 4p": 0.25}}, "structure": {"cell": {"a": 4.539, "c": 10.147}, "sites": [["Ba", "1a", 0, 0, 0], ["Sr", "1b", 0, 0, 0.5], ["In", "2d", "1/3", "2/3", 0.2341], ["Ge", "2d", "1/3", "2/3", 0.7009]], "relaxed_in": "r²SCAN", "starting_structure": "a calculated one from the Alexandria database"}, "ground_state": {"method": "r²SCAN", "program": "our DFT code", "energy_above_hull_meV_per_atom": 41, "magnetic_order": "none"}, "notes_on_the_results": {"notes": ["Within 1.5 eV of the Fermi level the density of states, per eV and atom and averaged over about 0.1 eV, is highest (0.93) at the lower end of that range. Within 1.5 eV of the Fermi level it is lowest (0.26) at −1.00 eV."]}, "run_times": {"this_property": ["Our DFT code, r²SCAN single point with density of states, 2 runs (6 atoms, 324 k-points, 2,023-point k-mesh for the density of states): 11 to 15 s each on 16 vCPUs (AMD EPYC).", "Of these, the runs added for the analysis of the shells (methods run: r²SCAN) used 2.9 vCPU-minutes.", "Of these, the runs added for the analysis of the Fermi level (methods run: r²SCAN) used 4.0 vCPU-minutes.", "A calculation may also rest on runs that weren't added for it."]}}